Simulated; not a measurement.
{"formula": "Y3Ru2", "space_group": "P6_3/m", "property": "orbital make-up of the electronic states", "method": {"name": "r²SCAN, with Löwdin's projections of the states", "program": "our DFT code", "known_error": "In our tests on 61 crystals, our DFT code and VASP agreed within 0.05 eV on a centre and 1 point on a share nine times in ten, but another choice of orbitals often changes a share by 10 to 60% of itself, and typically moves a centre by 0.1 eV, or by 0.3 for an early metal's d and 0.7 for a metal's p."}, "notes": ["Our DFT code projects the states on free atoms' orbitals, made orthogonal by Löwdin's method, and our own script averages over energy, so counts and shares are approximate.", "A shell's centre is the mean energy of the middle 80% of its filled states, over all its element's atoms, and its marks are the means around their 10% and 90% points. Its count includes its share of the bonds, so a formally empty shell has one too.", "Energies are from the Fermi level, and states are counted down to −12 eV, or −17 for Y 4d. A shell may have gaps between its marks, so its centre is a mean and needn't be a level. Weight in a distant band can pull a mark far out, and the centre too.", "Densities of states are of both spins, and are converged to about 5%, except beside narrow peaks and in dips. Those at the Fermi level are averaged over about 0.1 eV, so beside a steep edge they take in its tail.", "The rest of the states lies in shells that aren't named, such as most elements' outer s, or in no orbital, as between the atoms. Most metals' empty p shells aren't projected on, so their neighbours' counts and shares take in part of that weight.", "The d shell of Y is wide enough to take in part of the neighbours' states, so its weight in the filled states and at the Fermi level can be too high."], "values": {"filled_shells": {"Y 4d": {"electrons_per_atom": 1.9, "centre_eV": -1.84, "lower_mark_eV": -3.1, "upper_mark_eV": -0.5}, "Ru 4d": {"electrons_per_atom": 7.5, "centre_eV": -1.98, "lower_mark_eV": -3.9, "upper_mark_eV": -1.0}}, "states_at_the_fermi_level_per_eV_per_atom": 0.6, "mean_states_per_eV_per_atom_in_ranges_from_the_fermi_level": {"−1.5 to 0 eV": 1.01, "−0.3 to 0 eV": 0.45, "0 to 0.3 eV": 0.64, "0 to 1.5 eV": 0.88}, "shares_at_the_fermi_level_percent": {"Y 4d": 50, "Ru 4d": 31, "the rest": 19}, "states_at_the_fermi_level_per_eV_per_atom_of_its_element": {"Y 4d": 0.5, "Ru 4d": 0.47}}, "structure": {"cell": {"a": 7.7, "c": 4.62}, "sites": [["Y", "6h", 0.3838, 0.0818, 0.25], ["Ru", "2b", 0, 0, 0], ["Ru", "2c", "1/3", "2/3", 0.25]], "relaxed_in": "r²SCAN", "starting_structure": "a calculated one from the Alexandria database"}, "ground_state": {"method": "r²SCAN", "program": "our DFT code", "energy_above_hull_meV_per_atom": 79, "magnetic_order": "none"}, "notes_on_the_results": {"notes": ["Within 1.5 eV of the Fermi level the density of states, per eV and atom and averaged over about 0.1 eV, is highest (2.34) at the lower end of that range. Within 1.5 eV of the Fermi level it is lowest (0.40) at −0.20 eV.", "The remaining notes are on the crystal's structure and ground state.", "The crystal lies 79 meV per atom above another structure of this formula, one built by analogy with a form of Ru₂Al₃, in space group I4/mmm."]}, "run_times": {"this_property": ["Our DFT code, r²SCAN single point with density of states (10 atoms, 288 k-points, 1,400-point k-mesh for the density of states): 16 s on 16 vCPUs (AMD EPYC)."]}}